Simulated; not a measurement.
{"film": "Ir", "face": "Ir(100)", "precursor": "Ir(CH2CHCH2)3", "co_reactants": ["CH3OH"], "about": "A calculated cycle of thermal atomic layer deposition (ALD), in growth on one face of the film itself, so it says nothing of nucleation on another material. Its values are calculated, and use a measurement only where they say so. The precursor and the process may never have been tried, and volatility wasn't calculated. * marks an adsorbed species, (g) a gas and (s) a solid. Formulas show which atoms are joined, and no multiple bonds.", "caveat": "In rev-vdW-DF2's tests of this slab with Cl, CO and an adatom, a finer k-mesh than the energies' moved an energy of adsorption by up to 0.009 eV (0.5%), a wider cell (where the site was the same) by 0.02 eV (0.9%), and more held layers by 0.06 eV (3.3%), where the percentages are of those energies' mean size. This face is as it was cut. A real clean Ir(100) takes on a denser, nearly hexagonal top layer, which many adsorbates undo, and which wasn't calculated.", "series": ["Thermal ALD on Ir(100) with CH3OH, in which the metal's precursor changes", "Thermal ALD on Ir(100) from Ir(CH2CHCH2)3, in which the co-reactant changes", "Thermal ALD from Ir(CH2CHCH2)3 and CH3OH, in which the film or its face changes"], "conditions": "Ir(CH2CHCH2)3 at 10 Pa for 2 s, then CH3OH at 100 Pa for 10 s, each followed by 5 s in vacuum.", "method": {"slab": "The slab was cut from the crystal at rev-vdW-DF2's lattice (a = 3.859 Å), and is 7.7 Å thick, with its lowest 60% of atoms held. In rev-vdW-DF2 its surface energy is 22% above that of the lowest face that was tried, (111).", "dft": "Plane-wave PAW DFT in our DFT code. Each adsorbed fragment and each step was calculated alone on a slab about 11 to 14 Å wide. Learned potentials proposed poses and paths, and rev-vdW-DF2 gave the structures and the adsorbates' harmonic vibrations. r²SCAN+rVV10, optB88-vdW and RPBE are single points on those. optB88-vdW is close kin to rev-vdW-DF2, so their agreement shows little. RPBE has no dispersion, and can leave a molecule unbound on those structures, which acts as a false barrier to its landing, so its kinetics means little for bulky precursors.", "network": "The steps were listed by rule: the loss of each ligand, the scissions of small fragments, chosen transfers of H and of ligands, and the ways to volatile products. A step outside that list may be faster. A metal complex or silane that any of our cycles doses is taken only in the pose in which it lands, even where a step makes it on the face. Some have a form that is lower by 0.2 to about 2 eV, so such a step can be far too slow. A larger ligand breaks down only by the one or two routes that a rough search with the learned potential PET-MAD found easiest, and takes H in one order. That choice matters: for one Ru precursor, adding other cycles' carbon fragments cut the growth 7 to 600 times, and the precursor's own deposition thousands of times.", "rates": "Harmonic transition-state theory, on the adsorbates' own modes less a saddle's lowest, with those under 50 cm⁻¹ raised to that, and ideal gases with their full entropy. There's no tunnelling, and equivalent paths count once. Diffusion and a molecule's landing in its adsorbed state are assumed to have no barrier. An atom joins or leaves a solid, with no barrier, as a bare adatom. On a flat face a lone one usually lies well above the solid, so the last ligand may leave more easily at a real step or island. A metal atom can also do so with one of the face's O, as at a kink, and in a further run with one halogen. Either can give etching, which may or may not be real. Where DFT's layers of a compound film's own elements, or of Al or Zn, gather into islands, atoms also pass straight between those and the solids, which can speed etching as well as growth, though a step's values are a lone adatom's. Other atoms first have to leave theirs.", "simulation": "Our own mean-field rate equations, with 15 sites a nm² and nothing fitted to measurements, ran from the clean face for up to 100 cycles. Residues can go on building up for thousands, so even a growth that isn't marked as still changing may later fall, or stop. By-products never return, one with a metal, Si or B but no C or H leaves no faster than its vapour pressure in that functional allows (where it isn't also a reactant, and the calculated solids and 100 Pa of O2 can make it up; RPBE's is often many powers of ten above the others', and can give false etching), and the face keeps its structure. In a cycle, residues stay on top and block the face, and a solid that their chemical potentials favour is only noted. The precursor was also run by itself, on the steps that all its cycles on this face share, and once more with its metal's carbides, nitrides, oxides and phosphides free to grow and one atomic layer of the film within reach. Any carbon of its own can also become graphite, with no barrier, in a third such run, and in no other. In those three its own O, and its N except on a nitride, are crowded as its other fragments are. No other solid has a surface of its own, so the model can miss the growth of an oxide that ends a real window. The cycles ended sooner only where they repeated exactly, or were very slow to integrate. Any others are marked as still changing if their deposit varied by over 5% plus 0.005 atoms a nm² in the last 30, unless they swing. A swing's mean can depend on the time steps. Bare foreign adatoms that are under 1e-20 a site name no solid, unless the face also holds islands of them, or bare carbon chains.", "crowding": "A fragment's binding weakens as in DFT's layers of it, or of one with the same two or more atoms other than H, and steeply beyond the densest, which a small cell can make too sharp for a large ligand. Any other, and NH3, is raised by the layer's spreading pressure times its van der Waals footprint, and if it's volatile by at most its binding. Any attraction in DFT's layers is left out, unless single atoms gather into islands. A gas with a calculated vapour pressure counts as volatile above 1e-4 Pa, a sharp switch that can itself start or stop the growth. Only this cycle's own layers lend their curves, so another cycle on this face may crowd the same fragment differently. A molecule that may lie on top of the layer takes almost no room, so one that evaporates slowly can pile up past a layer. A metal complex's saddle is raised as its reactants are, and any other by the mean of its two sides. There are no hydrogen bonds between unlike species, so NH3 and H2O are hindered too much. In 5678 of our rev-vdW-DF2 calculations of a fragment or a saddle in a layer of another, made after this rule was chosen, the mean rise was 0.52 eV, and 0.80 eV by this rule, whose mean error was 0.50 eV (77% of the rises' mean size). 40% of those layers were of O, CO, Cl or F, and 75% on pure metals. A full layer can jam, since a step's products need their whole size in it, which can give a false lack of growth. Growth can be very sensitive to those sizes: making one residue 7% smaller cut one cycle's a hundredfold, and giving fragments that differ only in H their own sizes, in place of one, moved some onsets by over 200 K, in several functionals alike. The model also assumes that H crowds only H, that bare metal atoms crowd only each other, that a co-reactant's own O, N, halogen, Si, B, Al or Zn species crowd only each other (but for O beside a halide or oxide precursor), and that all the rest crowd each other. In DFT's layers those groups do crowd each other. The assumption stands in for a real layer's defects and for reactions on top of it, so the groups' amounts can add up to more than a real face holds. One further run has a single group. Where a layer was calculated in two cells, and its lone fragment binds more strongly in the wider one than in the narrower, that gain is left out, as is any smaller repulsion."}, "checks_against_measurements": ["This model missed our pass mark against published processes (70% of each outcome right, and temperatures within 50 K, better than guessing their median and 75% in order). So did an earlier version, whose cases guided its changes. It ran at its own doses, on flat faces, and is fitted to no case, but wasn't built blind to any. Growth counted, self-limited or not, at any temperature that the paper tried, unless one foreign solid stayed favoured. The figures are rev-vdW-DF2's. Its new cases are too few for a pass. Of 6 processes that grew the metal, it grew it in 3, but all of those are just old cases with one more dose. In 6 that grew an oxide or a nitride, it grew no metal, but nothing else either. For 7 precursors, its temperatures of decomposition were a mean 219 K from the published ones (42% of the absolute temperature; +162 K with its sign), or 120 K (23%; +40 K) if their carbon can become graphite, against 85 K for guessing their median. Many of the published ones are only upper bounds, and one is disputed. On the old cases, which are no test of the changes, it grew the metal in 19 of the 24 that did (RPBE in 4, and rev-vdW-DF2 in 2 if every adsorbate crowds every other), and wrongly in 3 of the 11 that didn't. It was off by 78 K (16%; +58 K) in 18 lowest reported temperatures of growth, against 47 K for guessing, and by 267 K (50%; +255 K) in 8 of decomposition, or 126 K (24%; +37 K) with graphite, against 86 K. Temperatures outside 50 to 650 °C count as those ends, and without graphite 9 of the 15 precursors didn't decompose below 650 °C. Most of the processes that grew the metal burn the ligands of Ru, Rh or Ir, and none confirms the model's growth from a chloride, or of a silicide or an aluminide.", "The model also missed our pass mark on published processes for Co, Cu, Ni, Pt, W and four nitrides, with no silicide or aluminide among them. They were listed beforehand, but the model was then changed after runs on closely related cycles, and a few weren't calculated. In rev-vdW-DF2 it grew the metal in 13 of 15 that did (7 if every adsorbate crowds every other, and 4 in RPBE), though two of those were only a Cu precursor's own decomposition. The count stayed at 13 until more of nitrogen's steps were added, which made it 14, but that came after these results had been seen, so the gain is no test. It grew the metal in just 2 of 12 more that had been set aside as poorer tests. It grew a conducting nitride in 2 of 10 that did, and only from 450 °C. Of 28 that gave an oxide, another nitride or nothing, it wrongly grew the conductor in 11 (4 with that crowding), and nothing in 14. With O₂ or O₃ as the only co-reactant, all 12 processes of Co, Cu, Ni and W really gave oxides, but it gave the metal in 7. It was off by a mean 122 K (23% of the absolute temperature; +89 K with its sign) in 11 lowest reported temperatures of growth, most of all on the nitrides, against 79 K for guessing their median. In 11 temperatures of decomposition, many only bounds and none on Cu or Ni, it was off by 264 K (51%; +264 K), or 135 K (26%; +84 K) with graphite, against 66 K. Those figures count as 650 °C the 2 that didn't grow below that, and the 7 that didn't decompose (1 with graphite).", "Against the tabulated enthalpies of 26 whole reactions of 12 precursors (halides, carbonyls and RuO₄), for each molecule of precursor, the mean absolute error was 1.57 eV (47% of the mean size) in rev-vdW-DF2, 1.59 (47%) in r²SCAN+rVV10, 1.94 (57%) in optB88-vdW and 1.76 (52%) in RPBE. Every one was too far uphill in every method, so the methods' spread doesn't show this error. VASP repeated three of them in all but RPBE, and was a further 0.05 to 0.36 eV uphill (2% to 13% of the error). In rev-vdW-DF2, 93 differences between them of over 0.3 eV (5.1 on average) were 15% off, and 95% had the right sign. So rev-vdW-DF2 missed our pass mark (0.5 eV and 15%). For 3 that burn two precursors' ligands, the mean absolute error was 5.53 eV (8.9% of the mean size) in rev-vdW-DF2, 4.46 (7.1%) in r²SCAN+rVV10, 5.67 (9.1%) in optB88-vdW and 4.88 (7.8%) in RPBE. So rev-vdW-DF2 missed our pass mark (the same).", "Against 15 barriers of small molecules on Ru, Rh, Ir and NiAl, derived from measurements (three are those of functionals that match molecular beams, one of them RPBE), the mean absolute error was 0.41 eV (46% of the mean size) in rev-vdW-DF2, 0.50 (55%) in r²SCAN+rVV10, 0.35 (39%) in optB88-vdW and 0.16 (18%) in RPBE. On average rev-vdW-DF2 put the 7 from the gas 0.56 eV (77%) too low, the 5 splittings on the surface 0.29 eV (31%) too low and the 3 recombinations 0.28 eV (22%) too high. In rev-vdW-DF2, 29 differences between them of over 0.2 eV (0.87 on average) were 58% off, and 86% had the right sign. So rev-vdW-DF2 missed our pass mark (0.2 eV and 25%, with differences under 50% off and 85% right in sign). RPBE met it. Trends between faces are barely tested. No measured case had a halogen, a precursor or a large ligand, or was on Mo or a silicide.", "Against 9 binding energies of H, O and small molecules on Ru, Rh and Ir, derived from measurements, the mean absolute error was 0.33 eV (29% of the mean size) in rev-vdW-DF2, 0.49 (43%) in r²SCAN+rVV10, 0.33 (29%) in optB88-vdW and 0.29 (25%) in RPBE. In rev-vdW-DF2, all of them were too strong. RPBE's error is mostly that of NH₃ and two alkanes, which it binds too weakly or not at all. In rev-vdW-DF2, 7 differences between them of over 0.2 eV (0.61 on average) were 25% off, and 100% had the right sign. So rev-vdW-DF2 missed our pass mark (0.2 eV and 25%, with differences under 50% off and 85% right in sign). Trends between faces are barely tested. No measured case had a halogen, a precursor or a large ligand, or was on Mo or a compound."], "this_network": {"fragments": 45, "steps": {"with a saddle": 67, "with an estimated top": 3, "dropped, since a fragment of theirs falls apart by itself": 1, "left out for want of a value": 1}, "layers": 11, "left_out": ["C2H5* → CH3* + CH2*"]}, "how_steps_are_given": "Each functional's list is the reaction energy and the barrier (electronic, in eV), and log10 of the rate constant per second at 200, 300 and 400 °C. All are for the bare face, and count from reactants that lie apart, so crowding changes them. A rate is the constant times each reactant's coverage, and a landing's is for one site at its dose's pressure. The bonds and the prefactor are rev-vdW-DF2's, and the prefactor goes with the electronic barrier at 300 °C. The lists of fastest steps rank only scissions, chosen transfers and desorption, and not additions or most other reverse steps, which may be faster.", "cycle": {"simulation": "rev-vdW-DF2's at 400 °C", "outcome": "no growth of Ir, with solid C favoured", "route": "A closed route for one unit of film, which doesn't run at any useful rate. It's pieced together from the commonest steps in any of that simulation's cycles, with a preference for taking up a co-reactant and for ordinary by-products.", "net": {"reaction": "Ir(CH2CHCH2)3(g) + 3/2 CH3OH(g) → Ir(s) + 3 CH3CHCH2(g) + 3/2 HCHO(g)", "electronic energy, and free energy at 200, 300 and 400 °C with each gas at 1 bar, in eV": {"rev-vdW-DF2": [-0.52, -2.49, -2.86, -3.23], "r²SCAN+rVV10": [-0.32, -2.3, -2.67, -3.03], "optB88-vdW": [-0.62, -2.59, -2.96, -3.32], "RPBE": [-1.02, -2.99, -3.36, -3.73]}, "agreement": "The functionals agree on the sign at 300 °C, where they differ by up to 0.69 eV, or 23% of its mean size.", "by_other_methods": {"about": "Enthalpy at 298 K, partly from measurement. The gases and the solid's free atoms are in each method, in Gaussians, with rev-vdW-DF2's vibrations. The atoms condense by their elements' measured enthalpies of sublimation (CRC Handbook, 2000), and a compound forms from its elements in rev-vdW-DF2. It has no spin–orbit coupling, whose lowering of a heavy atom would put deposition further downhill. No rate or simulation uses it. Against the tabulated enthalpies of 12 reductions of gaseous halides and oxides by H₂, the mean absolute error was 0.46 eV (20% of the mean size) in ωB97M-V, 0.55 (23%) in ωB97M(2) and 0.35 (15%) in CCSD(T). So ωB97M-V missed our pass mark (0.5 eV and 15%). On the 26 reactions by which the slabs' methods were checked, the mean absolute error was 0.72 eV (21% of the mean size) in ωB97M-V, 0.85 (25%) in ωB97M(2) and 0.32 (9.4%) in CCSD(T). On the 3 that burn ligands, the mean absolute error was 1.68 eV (2.7% of the mean size) in ωB97M-V, 1.68 (2.7%) in ωB97M(2) and 0.32 (2.1%) in CCSD(T) (on the 1 that gave a value). No scored case had Rh or Ir.", "enthalpy_at_25_°C_eV": {"CCSD(T)": -0.34, "ωB97M-V": -0.57, "ωB97M(2)": 0.24}}}, "doses": [{"dose": "Ir(CH2CHCH2)3", "sum": "Ir(CH2CHCH2)3(g) + 3 CHC* → Ir(s) + 3 CH3CHCH2(g) + 6 C*", "steps": [{"step": "Ir(CH2CHCH2)3(g) → Ir(CH2CHCH2)3*", "rev-vdW-DF2": [-1.79, 0.0, 3.7, 3.6, 3.6], "r²SCAN+rVV10": [-2.21, 0.0, 3.7, 3.6, 3.6], "optB88-vdW": [-1.79, 0.0, 3.7, 3.6, 3.6], "RPBE": [-0.21, 0.0, 0.9, 0.5, 0.4]}, {"step": "CHC* → C2* + H*", "times": "3", "rev-vdW-DF2": [0.73, 1.34, 0.0, 2.3, 3.9], "r²SCAN+rVV10": [0.7, 1.37, -0.4, 2.0, 3.7], "optB88-vdW": [0.73, 1.35, -0.1, 2.2, 3.9], "RPBE": [0.8, 1.4, -0.7, 1.7, 3.4], "bonds_at_the_saddle": "C–H 1.58 Å", "log10_prefactor": 14.1}, {"step": "Ir(CH2CHCH2)3* + H* → Ir(CH2CHCH2)2* + CH3CHCH2*", "note": "Its top isn't a converged saddle, but is held where a learned potential's was.", "rev-vdW-DF2": [-3.6, 0.38, 9.0, 9.6, 10.1], "r²SCAN+rVV10": [-3.8, 0.45, 8.2, 9.0, 9.6], "optB88-vdW": [-3.58, 0.32, 9.6, 10.1, 10.5], "RPBE": [-2.82, 0.33, 9.5, 10.1, 10.5], "log10_prefactor": 13.0}, {"step": "Ir(CH2CHCH2)2* → Ir(CH2CHCH2)* + CH2CHCH2*", "rev-vdW-DF2": [-0.25, 9.8, 10.2, 10.5], "r²SCAN+rVV10": [0.22, 10.2, 10.5, 10.8], "optB88-vdW": [-0.24, 0.29, 9.5, 10.0, 10.3], "RPBE": [0.39, 8.3, 9.0, 9.5], "bonds_at_the_saddle": "Ir–C 3.32 Å", "log10_prefactor": 12.5}, {"step": "Ir(CH2CHCH2)* → Ir* + CH2CHCH2*", "rev-vdW-DF2": [-0.02, 7.9, 8.8, 9.4], "r²SCAN+rVV10": [0.02, 0.46, 8.2, 9.0, 9.5], "optB88-vdW": [-0.04, 0.51, 7.7, 8.6, 9.2], "RPBE": [0.04, 0.63, 6.4, 7.5, 8.3], "bonds_at_the_saddle": "Ir–C 3.24 Å", "log10_prefactor": 13.1}, {"step": "CH2CHCH2* + H* → CH3CHCH2*", "times": "2", "rev-vdW-DF2": [0.56, 0.87, 3.6, 5.3, 6.4], "r²SCAN+rVV10": [0.67, 0.93, 2.9, 4.7, 5.9], "optB88-vdW": [0.89, 3.4, 5.1, 6.3], "RPBE": [0.37, 0.85, 3.9, 5.5, 6.6], "bonds_at_the_saddle": "C–H 1.44 Å", "log10_prefactor": 12.9}, {"step": "CH3CHCH2* → CH3CHCH2(g)", "times": "3", "rev-vdW-DF2": [1.69, 1.69, 0.0, 3.1, 5.1], "r²SCAN+rVV10": [1.95, 1.95, -2.8, 0.7, 3.1], "optB88-vdW": [1.65, 1.65, 0.5, 3.4, 5.4], "RPBE": [0.69, 0.69, 10.6, 11.8, 12.6], "log10_prefactor": 17.9}, {"step": "C2* → 2 C*", "times": "3", "rev-vdW-DF2": [-1.23, 1.16, 1.0, 3.1, 4.6], "r²SCAN+rVV10": [-1.4, 1.13, 1.4, 3.5, 4.9], "optB88-vdW": [-1.07, 1.14, 1.2, 3.3, 4.8], "RPBE": [-1.23, 1.15, 1.2, 3.3, 4.8], "bonds_at_the_saddle": "C–C 2.08 Å", "log10_prefactor": 13.4}, {"step": "Ir* → Ir(s)", "reaction_energy_eV": {"rev-vdW-DF2": -0.85, "r²SCAN+rVV10": -0.91, "optB88-vdW": -0.74, "RPBE": -0.7}}]}, {"dose": "CH3OH", "sum": "3/2 CH3OH(g) + 6 C* → 3/2 HCHO(g) + 3 CHC*", "steps": [{"step": "CH3OH(g) → CH3OH*", "times": "3/2", "rev-vdW-DF2": [-0.76, 0.0, 5.2, 5.1, 5.1], "r²SCAN+rVV10": [-0.93, 0.0, 5.2, 5.1, 5.1], "optB88-vdW": [-0.78, 0.0, 5.2, 5.1, 5.1], "RPBE": [-0.13, 0.0, 2.6, 2.6, 2.7]}, {"step": "CH3OH* → CH3O* + H*", "times": "3/2", "rev-vdW-DF2": [-0.47, 0.49, 9.1, 9.7, 10.1], "r²SCAN+rVV10": [-0.6, 0.49, 9.1, 9.7, 10.1], "optB88-vdW": [-0.45, 0.54, 8.5, 9.2, 9.7], "RPBE": [0.68, 7.1, 8.1, 8.7], "bonds_at_the_saddle": "O–H 1.28 Å", "log10_prefactor": 14.0}, {"step": "CH3O* → HCHO* + H*", "times": "3/2", "rev-vdW-DF2": [-0.38, 0.59, 8.1, 8.9, 9.5], "r²SCAN+rVV10": [-0.54, 0.61, 7.9, 8.8, 9.4], "optB88-vdW": [-0.21, 0.69, 7.1, 8.1, 8.8], "RPBE": [-0.15, 0.61, 7.9, 8.8, 9.4], "bonds_at_the_saddle": "C–H 1.44 Å", "log10_prefactor": 14.1}, {"step": "HCHO* → HCHO(g)", "times": "3/2", "rev-vdW-DF2": [1.48, 1.48, 1.8, 4.5, 6.4], "r²SCAN+rVV10": [1.83, 1.83, -1.9, 1.5, 3.8], "optB88-vdW": [1.37, 1.37, 3.0, 5.6, 7.3], "RPBE": [0.61, 0.61, 11.1, 12.2, 13.0], "log10_prefactor": 17.6}, {"step": "2 C* → C2*", "times": "3", "rev-vdW-DF2": [1.23, 2.39, -12.5, -8.1, -4.9], "r²SCAN+rVV10": [1.4, 2.52, -14.0, -9.3, -5.9], "optB88-vdW": [1.07, 2.22, -10.7, -6.5, -3.6], "RPBE": [1.23, 2.37, -12.3, -7.9, -4.8], "bonds_at_the_saddle": "C–C 2.08 Å", "log10_prefactor": 12.9}, {"step": "C2* + H* → CHC*", "times": "3", "rev-vdW-DF2": [-0.73, 0.61, 6.5, 7.7, 8.5], "r²SCAN+rVV10": [-0.7, 0.67, 5.8, 7.1, 8.0], "optB88-vdW": [-0.73, 0.62, 6.4, 7.6, 8.4], "RPBE": [-0.8, 0.6, 6.6, 7.7, 8.5], "bonds_at_the_saddle": "C–H 1.58 Å", "log10_prefactor": 13.0}]}]}, "competing_reactions": {"fastest_steps_of_each_reactant_and_ligand": {"Ir(CH2CHCH2)3*": [{"step": "Ir(CH2CHCH2)3* → Ir(CH2CHCH2)2(CH2CHCH)* + H*", "rev-vdW-DF2": [-3.83, 0.54, 9.1, 9.9, 10.5], "r²SCAN+rVV10": [-4.18, 0.54, 9.2, 10.0, 10.5], "optB88-vdW": [-3.63, 0.6, 8.5, 9.4, 10.1], "RPBE": [-2.69, 0.55, 9.0, 9.8, 10.4], "bonds_at_the_saddle": "C–H 1.47 Å", "log10_prefactor": 14.7}, {"step": "Ir(CH2CHCH2)3* + H* → Ir(CH2CHCH2)2* + CH3CHCH2*", "values": "as above"}, {"step": "Ir(CH2CHCH2)3* → Ir(CH2CHCH2)2* + CH2CHCH2*", "rev-vdW-DF2": [-4.16, 0.59, 6.7, 7.8, 8.6], "r²SCAN+rVV10": [-4.47, 0.63, 6.2, 7.4, 8.3], "optB88-vdW": [-4.06, 0.53, 7.3, 8.3, 9.0], "RPBE": [-3.19, 0.47, 7.9, 8.8, 9.4], "bonds_at_the_saddle": "Ir–C 3.42 Å", "log10_prefactor": 13.0}, {"step": "Ir(CH2CHCH2)3* → Ir(CH2CHCH2)3(g)", "rev-vdW-DF2": [1.79, 1.79, -1.1, 2.3, 4.5], "r²SCAN+rVV10": [2.21, 2.21, -5.6, -1.5, 1.4], "optB88-vdW": [1.79, 1.79, -1.1, 2.2, 4.5], "RPBE": [0.21, 0.21, 13.0, 13.1, 13.1], "log10_prefactor": 18.0}], "CH3OH*": [{"step": "CH3OH* → CH3OH(g)", "rev-vdW-DF2": [0.76, 0.76, 8.8, 10.0, 10.9], "r²SCAN+rVV10": [0.93, 0.93, 6.9, 8.5, 9.5], "optB88-vdW": [0.78, 0.78, 8.5, 9.8, 10.7], "RPBE": [0.13, 0.13, 13.0, 13.1, 13.1], "log10_prefactor": 16.7}, {"step": "CH3OH* → CH3O* + H*", "values": "as above"}, {"step": "CH3OH* → CH2OH* + H*", "rev-vdW-DF2": [-0.49, 0.53, 7.7, 8.4, 8.9], "r²SCAN+rVV10": [-0.62, 8.2, 8.8, 9.3], "optB88-vdW": [-0.41, 0.63, 6.6, 7.5, 8.1], "RPBE": [-0.27, 0.72, 5.6, 6.7, 7.5], "bonds_at_the_saddle": "C–H 1.38 Å", "log10_prefactor": 13.1}], "CH2CHCH2*": [{"step": "CH2CHCH2* → CH2CHCH* + H*", "rev-vdW-DF2": [-0.36, 0.31, 10.9, 11.3, 11.6], "r²SCAN+rVV10": [-0.56, 0.23, 11.8, 12.0, 12.2], "optB88-vdW": [-0.23, 0.39, 10.0, 10.6, 11.0], "RPBE": [-0.2, 0.38, 10.1, 10.7, 11.0], "bonds_at_the_saddle": "C–H 1.51 Å", "log10_prefactor": 14.0}]}, "the_precursor_alone": {"about": "One dose and purge of the precursor on the clean face at 400 °C, in rev-vdW-DF2's simulation.", "gases_given_off_less_taken_up_per_nm2": {"H2(g)": 6.7, "Ir(CH2CHCH2)3(g)": -0.99, "C2H2(g)": 0.13}, "left_on_each_nm2": {"C*": 4.9, "CHC*": 1.3, "C2*": 0.61}, "one_of_its_routes": "Ir(CH2CHCH2)3(g) → Ir(s) + 6 H2(g) + 3 CHC* + 3 C*", "steps": [{"step": "Ir(CH2CHCH2)3(g) → Ir(CH2CHCH2)3*", "values": "as above"}, {"step": "Ir(CH2CHCH2)3* → Ir(CH2CHCH2)2(CH2CHCH)* + H*", "values": "as above"}, {"step": "Ir(CH2CHCH2)2(CH2CHCH)* → Ir(CH2CHCH2)2* + CH2CHCH*", "rev-vdW-DF2": [-0.7, 0.34, 9.8, 10.5, 10.9], "r²SCAN+rVV10": [-0.86, 0.33, 10.0, 10.6, 11.0], "optB88-vdW": [-0.66, 0.31, 10.2, 10.7, 11.2], "RPBE": [-0.7, 0.27, 10.5, 11.1, 11.4], "bonds_at_the_saddle": "Ir–C 2.60 Å", "log10_prefactor": 13.5}, {"step": "Ir(CH2CHCH2)2* → Ir(CH2CHCH2)(CH2CHCH)* + H*", "rev-vdW-DF2": [-0.43, 0.35, 10.1, 10.6, 10.9], "r²SCAN+rVV10": [-0.5, 0.31, 10.5, 10.9, 11.2], "optB88-vdW": [-0.35, 0.45, 9.1, 9.7, 10.2], "RPBE": [-0.52, 0.38, 9.8, 10.3, 10.7], "bonds_at_the_saddle": "C–H 1.52 Å", "log10_prefactor": 13.6}, {"step": "Ir(CH2CHCH2)(CH2CHCH)* → Ir(CH2CHCH2)* + CH2CHCH*", "rev-vdW-DF2": [-0.19, 0.4, 8.9, 9.7, 10.2], "r²SCAN+rVV10": [-0.32, 0.4, 8.9, 9.6, 10.1], "optB88-vdW": [-0.12, 0.38, 9.1, 9.8, 10.3], "RPBE": [0.05, 0.36, 9.3, 10.0, 10.5], "bonds_at_the_saddle": "Ir–C 2.65 Å", "log10_prefactor": 13.2}, {"step": "Ir(CH2CHCH2)* → Ir(CH2CHCH)* + H*", "rev-vdW-DF2": [-0.29, 0.31, 10.6, 11.1, 11.4], "r²SCAN+rVV10": [-0.39, 11.1, 11.4, 11.7], "optB88-vdW": [-0.2, 0.39, 9.7, 10.3, 10.7], "RPBE": [-0.25, 0.32, 10.5, 11.0, 11.3], "bonds_at_the_saddle": "C–H 1.53 Å", "log10_prefactor": 13.8}, {"step": "Ir(CH2CHCH)* → Ir* + CH2CHCH*", "rev-vdW-DF2": [-0.09, 0.55, 7.3, 8.3, 9.0], "r²SCAN+rVV10": [-0.15, 0.61, 6.7, 7.8, 8.6], "optB88-vdW": [-0.07, 0.52, 7.6, 8.5, 9.2], "RPBE": [0.08, 0.69, 5.8, 7.1, 7.9], "bonds_at_the_saddle": "Ir–C 2.51 Å", "log10_prefactor": 13.1}, {"step": "CH2CHCH* → CHCHCH* + H*", "times": "3", "rev-vdW-DF2": [-0.57, 0.08, 12.8, 12.9, 12.9], "r²SCAN+rVV10": [-0.63, 0.07, 13.0, 13.0, 13.0], "optB88-vdW": [-0.56, 0.1, 12.6, 12.7, 12.7], "RPBE": [-0.53, 0.1, 12.6, 12.7, 12.8], "bonds_at_the_saddle": "C–H 1.47 Å", "log10_prefactor": 13.6}, {"step": "CHCHCH* → C2H2* + CH*", "times": "3", "rev-vdW-DF2": [-0.63, 0.96, 3.3, 5.0, 6.2], "r²SCAN+rVV10": [-0.71, 0.93, 3.6, 5.2, 6.4], "optB88-vdW": [-0.52, 1.0, 2.8, 4.6, 5.9], "RPBE": [-0.61, 0.99, 3.0, 4.8, 6.0], "bonds_at_the_saddle": "C–C 2.02 Å", "log10_prefactor": 13.4}, {"step": "C2H2* → CHC* + H*", "times": "3", "rev-vdW-DF2": [0.21, 0.94, 4.5, 6.1, 7.2], "r²SCAN+rVV10": [0.11, 0.92, 4.7, 6.2, 7.3], "optB88-vdW": [0.27, 1.0, 3.9, 5.6, 6.8], "RPBE": [0.98, 4.1, 5.7, 6.9], "bonds_at_the_saddle": "C–H 1.47 Å", "log10_prefactor": 14.3}, {"step": "CH* → C* + H*", "times": "3", "rev-vdW-DF2": [0.09, 1.03, 3.5, 5.2, 6.5], "r²SCAN+rVV10": [0.01, 1.06, 3.3, 5.0, 6.3], "optB88-vdW": [0.13, 1.09, 2.9, 4.8, 6.1], "RPBE": [0.14, 1.08, 3.0, 4.8, 6.1], "bonds_at_the_saddle": "C–H 1.46 Å", "log10_prefactor": 14.3}, {"step": "2 H* → H2*, with no saddle by assumption", "times": "6", "note": "Many starts of H2* fell apart as they relaxed on the learned potential PET-MAD, so the simulation lets it split and rejoin with no saddle, beside any path that has one. DFT didn't test that.", "reaction_energy_eV": {"rev-vdW-DF2": 1.24, "r²SCAN+rVV10": 1.51, "optB88-vdW": 1.13, "RPBE": 1.04}}, {"step": "H2* → H2(g)", "times": "6", "rev-vdW-DF2": [0.05, 0.05, 11.7, 11.6, 11.6], "r²SCAN+rVV10": [0.07, 0.07, 11.5, 11.5, 11.4], "optB88-vdW": [0.06, 0.06, 11.5, 11.5, 11.5], "RPBE": [-0.03, 0.0, 12.6, 12.3, 12.2], "log10_prefactor": 12.1}, {"step": "Ir* → Ir(s)", "values": "as above"}]}, "by_thermodynamics": {"about": "Each reactant's most favourable overall reaction by itself or with the film, whatever its rate, among the calculated solids and this network's gases, by rev-vdW-DF2's free energy at 300 °C.", "Ir(CH2CHCH2)3": {"reaction": "Ir(CH2CHCH2)3(g) → Ir(s) + 21/4 C(s) + 15/4 CH4(g)", "electronic energy, and free energy at 200, 300 and 400 °C with each gas at 1 bar, in eV": {"rev-vdW-DF2": [-5.59, -7.32, -7.64, -7.96], "r²SCAN+rVV10": [-5.74, -7.47, -7.79, -8.11], "optB88-vdW": [-5.63, -7.36, -7.69, -8.0], "RPBE": [-5.03, -6.76, -7.09, -7.4]}, "agreement": "The functionals agree on the sign at 300 °C, where they differ by up to 0.70 eV, or 9% of its mean size."}, "CH3OH": {"reaction": "CH3OH(g) → 1/4 CO2(g) + 3/4 CH4(g) + 1/2 H2O(g)", "electronic energy, and free energy at 200, 300 and 400 °C with each gas at 1 bar, in eV": {"rev-vdW-DF2": [-0.68, -0.99, -1.04, -1.09], "r²SCAN+rVV10": [-0.7, -1.01, -1.06, -1.11], "optB88-vdW": [-0.68, -0.99, -1.04, -1.1], "RPBE": [-0.78, -1.09, -1.15, -1.2]}, "agreement": "The functionals agree on the sign at 300 °C, where they differ by up to 0.11 eV, or 10% of its mean size."}}, "decomposition_in_the_gas": {"method": "Single points in Gaussian bases in our DFT code, on PBE0-D3(BJ) structures, for the single steps that a search with the learned potential OrbMol-v2 found likeliest. Saddles have transition-state theory's rates, and bonds that break without one a ceiling, from rejoining at every collision. The rates are for 10 Pa of the vapour in 100 Pa of N2, and are forward ones alone, so less is lost where the products rejoin. Surfaces, chains and routes of several steps aren't counted, and can be far faster. Against 5 measured rates of silanes' and aluminium alkyls' eliminations at high pressure, the rates were off by a mean factor of 18.1 in ωB97M-V, 19.8 in PBE0-D3(BJ) and 86.0 in r²SCAN-D4. As free-energy barriers, in ωB97M-V, 8 differences between them of over 0.2 eV (0.68 on average) were 29% off, and 100% had the right sign. So ωB97M-V missed our pass mark (tenfold, with differences under 50% off and 85% right in sign). No transition metal's rate was checked, nor the slowing at low pressure. These rates aren't in the simulation.", "Ir(CH2CHCH2)3": {"no_result": "It isn't given here."}, "CH3OH": {"fastest_at_400_°C": "CH3OH → CH3 + OH", "log10 of a ceiling on the calculated channels' forward rate per second at 200, 300 and 400 °C": {"ωB97M-V": [-27.2, -20.1, -15.0], "PBE0-D3(BJ)": [-26.3, -19.3, -14.4], "r²SCAN-D4": [-24.5, -17.9, -13.2], "ωB97M(2)": [-27.5, -20.3, -15.2], "CCSD(T)": [-26.8, -19.7, -14.8]}}}}, "simulated_growth": {"about": "Simulated every 25 °C. Growth is the metal's atoms a nm² in the last cycle, and counts from 0.15. It's unlimited, as in chemical vapour deposition, if it's over 30 or if a dose of the precursor by itself still deposits over a quarter as much after 200 to 1,900 s of it, on the shared steps, which lack any traps or routes that this cycle's add. That deposit may then still be changing, by tenfold or more. What one reactant deposits otherwise is named at about that share, and etching is a net loss of the metal. Such rates assume an endless supply of gas. Self-limited growth needn't be saturated, since the cycle may clear the residues that stop a reactant by itself. A window is where growth is self-limited, the metal's share of the deposit is within 9 at.% of the film's, the precursor doesn't go on depositing with its residues, and no foreign solid is named. One is named only if it's favoured at the end of every dose (in unlimited growth, of the precursor's), among the elements and the incomplete set of compounds, nearly all binary, that were calculated. The face also has to hold over one atom a nm² of each of its foreign elements, even if only in whole ligands, so a solid may be favoured within a window too. Of several, the one that gains most for each of its atoms is named, though another may be more stable. All four functionals put every checked deposition from a halide, a carbonyl or RuO4 too far uphill, by about half of its enthalpy's mean size, so a lack of growth, or etching, may be false even where they agree.", "doubt": "The precursor's carbon has no sink in the model's main runs, so any that stays shuts the face, and limits the growth by assumption. A lack of deposition by the precursor alone, or a window's upper end, is therefore no sign that it's stable. In the other limit, if its carbon can also become graphite with no barrier, which may be too easy, the precursor alone first goes on depositing at 150 °C in rev-vdW-DF2. Only bare C atoms and chains become graphite, so any other fragments can jam the face, and delay that by over 100 K.", "rev-vdW-DF2": {"outcomes": {"50 to 650 °C": "no growth of Ir, with solid C favoured"}, "°C": [100, 150, 200, 250, 300, 350, 400], "Ir in a cycle": [0, 0, 0, 0, 0, 0, 0.0062], "Ir from the precursor alone, with no sink for its carbon": [0, 0, 0, 0, 0, 0, 0.0057], "Ir from the precursor alone, if its residues can form solids, and its carbon graphite, with no barrier": [0, 0.18, 3.7, 39, 430, 3300, 17000], "C left in broken ligands by its first dose": [12, 11, 11, 10, 9.8, 9.3, 8.7], "at_400_°C_where_the_cycles_give_no_growth": {"left_on_each_nm2": {"C*": 5.9, "CHC*": 0.46, "C2*": 0.4}, "most_limiting_step": "Ir(CH2CHCH2)3* → Ir(CH2CHCH2)2(CH2CHCH)* + H*, in the dose and purge of Ir(CH2CHCH2)3. Its barrier on the bare face is 0.54 eV. Made ten times faster both ways, it raises the growth a few cycles later from 0.0062 to 0.056, the most of 21 tried that pile up no residue. Over the last 20 of 200 more cycles the mean growth is 0.056 with that haste, and 0.0062 without."}}, "r²SCAN+rVV10": {"outcomes": {"50 to 650 °C": "no growth of Ir, with solid C favoured"}, "°C": [100, 150, 200, 250, 300, 350, 400], "Ir in a cycle": [0, 0, 0, 0, 0, 0, 0.0087], "Ir from the precursor alone, with no sink for its carbon": [0, 0, 0, 0, 0, 0, 0.0065], "Ir from the precursor alone, if its residues can form solids, and its carbon graphite, with no barrier": [0, 0.036, 1.8, 15, 170, 1500, 8800], "C left in broken ligands by its first dose": [12, 12, 12, 11, 10, 10, 9.6], "at_400_°C_where_the_cycles_give_no_growth": {"left_on_each_nm2": {"C*": 3.8, "CHC*": 2.7}, "most_limiting_step": "Ir(CH2CHCH2)3* → Ir(CH2CHCH2)2(CH2CHCH)* + H*, in the dose and purge of Ir(CH2CHCH2)3. Its barrier on the bare face is 0.54 eV. Made ten times faster both ways, it raises the growth a few cycles later from 0.0087 to 0.041, the most of 25 tried that pile up no residue. Over the last 20 of 200 more cycles the mean growth is 0.04 with that haste, and 0.0087 without."}}, "optB88-vdW": {"outcomes": {"50 to 650 °C": "no growth of Ir, with solid C favoured"}, "°C": [100, 150, 200, 250, 300, 350, 400], "Ir in a cycle": [0, 0, 0, 0, 0, 0, 0], "Ir from the precursor alone, with no sink for its carbon": [0, 0, 0, 0, 0, 0, 0], "Ir from the precursor alone, if its residues can form solids, and its carbon graphite, with no barrier": [0, 0.16, 3.2, 34, 380, 2900, 16000], "C left in broken ligands by its first dose": [12, 11, 11, 10, 9.9, 9.3, 8.4], "at_400_°C_where_the_cycles_give_no_growth": {"left_on_each_nm2": {"C*": 6.4, "C2*": 0.28, "CHC*": 0.15}, "most_limiting_step": "Ir(CH2CHCH2)3* → Ir(CH2CHCH2)2(CH2CHCH)* + H*, in the dose and purge of Ir(CH2CHCH2)3. Its barrier on the bare face is 0.60 eV. Made ten times faster both ways, it raises the growth a few cycles later from 0.0035 to 0.028, the most of 26 tried that pile up no residue. Over the last 20 of 200 more cycles the mean growth is 0.028 with that haste, and 0.0035 without."}}, "RPBE": {"outcomes": {"50 to 350 °C": "no growth of Ir", "375 to 650 °C": "no growth of Ir, with solid C favoured"}, "°C": [100, 150, 200, 250, 300, 350, 400], "Ir in a cycle": [0, 0, 0, 0, 0, 0, 0], "Ir from the precursor alone, with no sink for its carbon": [0, 0, 0, 0, 0, 0, 0], "Ir from the precursor alone, if its residues can form solids, and its carbon graphite, with no barrier": [0, 0, 0, 0, 0, 0, 0], "still_changing_in_the_last_cycle": "425 °C", "C left in broken ligands by its first dose": [0.068, 0.13, 0.23, 0.35, 0.52, 0.74, 0.96], "at_400_°C_where_the_cycles_give_no_growth": {"left_on_each_nm2": {"C*": 6.5}, "most_limiting_step": "The face is still slowly filling with C, of which the doses remove less than they bring."}}, "rev-vdW-DF2, if every adsorbate crowds every other": {"50 to 650 °C": "no growth of Ir, with solid C favoured"}}, "one_simulated_cycle": {"about": "Cycle 91 of rev-vdW-DF2's simulation at 400 °C, on each nm². Only the largest amounts are given.", "doses": [{"dose": "Ir(CH2CHCH2)3", "gases_given_off_less_taken_up": {"H2(g)": 0.028, "C2H2(g)": 0.0091, "Ir(CH2CHCH2)3(g)": -0.0062}, "left_after_its_purge": {"C*": 5.9, "CHC*": 0.47, "C2*": 0.42}}, {"dose": "CH3OH", "gases_given_off_less_taken_up": {"H2(g)": 0.061, "CH3OH(g)": -0.057, "HCHO(g)": 0.044, "C2H2(g)": 0.019, "CO(g)": 0.013}, "left_after_its_purge": {"C*": 5.9, "CHC*": 0.46, "C2*": 0.4}}]}, "simulated_window_up_to_400_°C": {"rev-vdW-DF2": "none", "r²SCAN+rVV10": "none", "optB88-vdW": "none", "RPBE": "none", "agreement": "No functional has one.", "rev-vdW-DF2, if every adsorbate crowds every other": "none", "rev-vdW-DF2, if the steps whose tops weren't found have no barrier": "none"}}